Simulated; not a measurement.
{"formula": "IrTeSe2", "space_group": "P1", "property": "orbital make-up of the electronic states", "method": {"name": "r²SCAN, with Löwdin's projections of the states", "program": "our DFT code", "known_error": "In our tests on 61 crystals, our DFT code and VASP agreed within 0.05 eV on a centre and 1 point on a share nine times in ten, but another choice of orbitals often changes a share by 10 to 60% of itself, and typically moves a centre by 0.1 eV, or by 0.3 for an early metal's d and 0.7 for a metal's p."}, "notes": ["Our DFT code projects the states on free atoms' orbitals, made orthogonal by Löwdin's method, and our own script averages over energy, so counts and shares are approximate.", "A shell's centre is the mean energy of the middle 80% of its filled states, over all its element's atoms, and its marks are the means around their 10% and 90% points. Its count includes its share of the bonds, so a formally empty shell has one too.", "Energies are from the Fermi level, and states are counted down to −12 eV, or −17 for Te 5s, Te 5p and Se 4p. A shell may have gaps between its marks, so its centre is a mean and needn't be a level. Weight in a distant band can pull a mark far out, and the centre too.", "Densities of states are of both spins, and are converged to about 5%, except beside narrow peaks and in dips. Those at the Fermi level are averaged over about 0.1 eV, so beside a steep edge they take in its tail.", "The rest of the states lies in shells that aren't named, such as most elements' outer s, or in no orbital, as between the atoms. Most metals' empty p shells aren't projected on, so their neighbours' counts and shares take in part of that weight.", "These states are calculated without spin–orbit coupling, which would split Ir 5d, Se 4p and Te 5p."], "caution": "The crystal's structure or ground state is in some doubt; see the notes after the results.", "values": {"filled_shells": {"Ir 5d": {"electrons_per_atom": 7.8, "centre_eV": -3.25, "lower_mark_eV": -5.8, "upper_mark_eV": -1.4}, "Te 5s": {"electrons_per_atom": 1.9, "centre_eV": -11.91, "lower_mark_eV": -14.2, "upper_mark_eV": -7.2}, "Te 5p": {"electrons_per_atom": 3.9, "centre_eV": -3.87, "lower_mark_eV": -6.9, "upper_mark_eV": -1.2}, "Se 4p": {"electrons_per_atom": 4.2, "centre_eV": -4.2, "lower_mark_eV": -6.9, "upper_mark_eV": -1.5}}, "states_at_the_fermi_level_per_eV_per_atom": 0.03, "mean_states_per_eV_per_atom_in_ranges_from_the_fermi_level": {"−1.5 to 0 eV": 0.39, "−0.3 to 0 eV": 0.025, "0 to 0.3 eV": 0.17, "0 to 1.5 eV": 0.5}, "shares_at_the_fermi_level_percent": {"Se 4p": 49, "Te 5p": 25, "Ir 5d": 19, "Te 5s": 1, "the rest": 5}, "states_at_the_fermi_level_per_eV_per_atom_of_its_element": {"Ir 5d": 0.023, "Te 5s": 0.001, "Te 5p": 0.03, "Se 4p": 0.03}}, "structure": {"cell": {"a": 5.196, "b": 6.092, "c": 6.864, "alpha": 64.72, "beta": 88.47, "gamma": 88.09}, "sites": [["Ir", "1a", 0, 0, 0], ["Ir", "1a", 0.0022, 0.6928, 0.6147], ["Te", "1a", 0.2127, 0.3868, 0.9888], ["Te", "1a", 0.688, 0.9821, 0.3121], ["Se", "1a", 0.1871, 0.0553, 0.6345], ["Se", "1a", 0.2782, 0.7183, 0.3035], ["Se", "1a", 0.8033, 0.6464, 0.9736], ["Se", "1a", 0.8185, 0.3079, 0.6428]], "relaxed_in": "r²SCAN", "starting_structure": "a calculated one from the Alexandria database"}, "ground_state": {"method": "r²SCAN", "program": "our DFT code", "energy_above_hull_meV_per_atom": 92, "magnetic_order": "none"}, "notes_on_the_results": {"notes": ["Within 1.5 eV of the Fermi level the density of states, per eV and atom and averaged over about 0.1 eV, is highest (0.90) at the lower end of that range. Within 1.5 eV of the Fermi level it is lowest (0.021) at −0.05 eV.", "The remaining notes are on the crystal's structure and ground state.", "The ground state's bands, in r²SCAN, touch or overlap only slightly, and that functional can close a real gap."]}, "run_times": {"this_property": ["Our DFT code, r²SCAN single point with density of states (8 atoms, 294 k-points, 1,716-point k-mesh for the density of states): 94 s on 16 vCPUs (AMD EPYC)."]}}